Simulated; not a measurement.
{"formula": "IrSbS4", "space_group": "C2/m", "property": "relaxed structure and formation energy", "method": {"name": "r²SCAN+rVV10", "program": "dft", "known_error": "On layered crystals in our tests, it missed measured formation enthalpies by 0.08 eV per atom and volumes by 1.9% on average. Its competing phases and elements may have used one too. Put on one zero, their energies agreed within 0.13 meV per atom in nine of ten, but about one magnetic run in fifty ended in another state."}, "notes": ["The values with spin–orbit coupling rest on a further run, with no atom moved. All the others leave it out.", "The hull is built from a list of measured and predicted phases of these elements, in the same method. Most of those were relaxed by a learned potential and then loosely by DFT, which in a few left the potential's cell as it was.", "In our tests the cohesive energies of 22 transition metals missed by 0.4 eV per atom on average, and a compound carries its elements' errors in proportion.", "A label such as S1 counts that element's sites, in the structure's order.", "The formation energy is relative to fcc Ir, rhombohedral Sb and orthorhombic S₈.", "Our list of phases has no other structure of this formula, so none was compared.", "The gap in r²SCAN+rVV10 is typically 20 to 30% too narrow, by our tests."], "structure": {"cell": {"a": 12.655, "b": 3.603, "c": 6.203, "beta": 117.77}, "sites": [["Ir", "2a", 0, 0, 0], ["Sb", "2d", 0, 0.5, 0.5], ["S", "4i", 0.1238, 0, 0.8083], ["S", "4i", 0.3874, 0, 0.7421]], "relaxed_in": "r²SCAN+rVV10", "before_relaxation": {"source": "a calculated one from the Alexandria database", "space_group": "C2/m", "cell": {"a": 14.194, "b": 3.637, "c": 6.266, "beta": 114.66}, "sites": [["Ir", "2a", 0, 0, 0], ["Sb", "2d", 0, 0.5, 0.5], ["S", "4i", 0.1084, 0, 0.7949], ["S", "4i", 0.4025, 0, 0.7591]]}}, "values": {"formation_energy_eV_per_atom": -0.434, "energy_above_hull_meV_per_atom": 0, "cohesive_energy_eV_per_atom": 4.22, "band_gap_eV": 1.2, "gap_is_direct": false, "least_direct_gap_eV": 1.46, "density_g_per_cm3": 5.87, "volume_Å3_per_atom": 20.85, "magnetic_order": "none", "formation_energy_with_spin_orbit_eV_per_atom": -0.431, "band_gap_with_spin_orbit_eV": 1.19, "least_direct_gap_with_spin_orbit_eV": 1.46, "dimensions_of_bonding": 2, "is_polar": false, "nearest_neighbours_Å": {"Ir–S": 2.37, "Sb–S": 2.51}, "neighbours": {"Ir": "6 S (2 at 2.37 and 4 at 2.39 Å) [IrS₆ octahedron, angles 82 to 98°]", "Sb": "6 S (2 at 2.51 and 4 at 2.56 Å) [SbS₆ octahedron, angles 83 to 97°]", "S1": "1 Ir at 2.37 Å and 2 Sb at 2.56 Å", "S2": "2 Ir at 2.39 Å and 1 Sb at 2.51 Å"}, "shortest_distances_of_other_pairs_Å": {"Ir–Sb": 3.59, "Ir–Ir": 3.6, "Sb–Sb": 3.6}, "lowest_mixture_of_other_formulas": [{"formula": "Ir3S8", "space_group": "R-3", "share_of_atoms": 0.458, "formation_energy_eV_per_atom": -0.461, "structure_is_from": "the Materials Project"}, {"formula": "Sb2S3", "space_group": "Pnma", "share_of_atoms": 0.417, "formation_energy_eV_per_atom": -0.319, "structure_is_from": "the Materials Project"}, {"formula": "IrS2", "space_group": "Pnma", "share_of_atoms": 0.125, "formation_energy_eV_per_atom": -0.531, "structure_is_from": "the Materials Project"}], "energy_above_that_mixture_meV_per_atom": -23}, "notes_on_the_results": {"notes": ["DFT reaches this structure both by itself and after a learned potential has taken the relaxation's first steps. No distortion of lower symmetry was looked for, except any that an order of spins or orbitals brings, so the crystal may be unstable against one.", "Through its 6 S, Ir shares edges with 2 Ir and 4 Sb. Through its 6 S, Sb shares edges with 4 Ir and 2 Sb.", "The strongest bonds, judged by their lengths, form layers, and the shortest contact between those is S–S at 3.47 Å.", "No moments survive from a start with parallel spins.", "The band gap is indirect, from a point near k = (1, 0.28, −0.5) to the zone-boundary point k = (1, 0, −0.5). The least direct gap lies at a point near k = (0.25, 0.24, 0.38). Here k is in the reciprocal axes of the conventional cell."]}, "run_times": {"relaxation_and_ground_state": ["The learned potential PET-MAD, first guess at the structure, which DFT may not use (6 atoms): 14 s on 4 vCPUs (AMD EPYC).", "r²SCAN+rVV10 single point, 3 runs (6 atoms): from 5 s (48 k-points) to 8 s (64 k-points, spin-polarised) on 4 vCPUs (AMD EPYC), summing to 20 s.", "r²SCAN+rVV10 relaxation, 3 runs (6 atoms): from 7 s (48 k-points, 6 steps) to 10 s (64 k-points, 8 steps) on 4 vCPUs (AMD EPYC), summing to 26 s.", "r²SCAN+rVV10 relaxation (6 atoms, 324 k-points, 6 steps): 12 s on 16 vCPUs (AMD EPYC).", "r²SCAN+rVV10 single point with band energies, 3 runs (6 atoms, 80 k-points): from 6 s (bands at 33 k-points) to 11 s (bands at 159 k-points) on 4 vCPUs (AMD EPYC), summing to 23 s.", "r²SCAN+rVV10+SOC single point with band energies (6 atoms, 48 k-points, bands at 14 k-points): 9 s on 4 vCPUs (AMD EPYC).", "Together these used 9.3 vCPU-minutes."]}}